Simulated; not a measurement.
{"property": "core-level binding energies and their shifts (XPS)", "surface": "bare amorphous InGaZnO₄", "species": "SiH(NMe2)3 (tris(dimethylamino)silane), after a reaction on the surface. It is split into C6H18N3Si (bonded to the surface's O and Zn) and H (bonded to the surface's Ga). Within the adsorbate 1 Si–H bond opened. Within the slab 1 Ga–O bond opened.", "structure_from": "r²SCAN+rVV10 in our DFT code relaxed it, after a search with a learned potential. That search was for the whole adsorbate and met this product on the way, so other products may lie lower, and the barrier to it wasn't calculated. In that functional it lies at -3.19 eV from the clean slab and the free adsorbate.", "series": ["Core levels of the products of the adsorption of the dimethylaminosilanes on bare amorphous InGaZnO₄, changing the number of amino groups"], "slab": "The slab was cut from a glass that the learned potential PET-MAD-S 1.6 quenched from the melt, and that r²SCAN+rVV10 relaxed to zero stress. Its lower part is held, and carries three split water molecules. That potential placed the water, and annealed the slab, and r²SCAN+rVV10 then chose among several forms. Here its cell has 51 O, 12 Zn, 12 In, 12 Ga, 25 H, Si, 6 C and 3 N in all, on 1.16 nm², which makes 0.86 of the added species per nm². This is one patch of 1.2 nm² of one glass, whose sites differ from each other and from other patches'.", "definition": "A binding energy is the energy that takes one electron out of that atom's core shell, with the other electrons relaxed and the nuclei held, as in the main line of an X-ray photoelectron spectrum (XPS). It counts from the clean face's vacuum level, with the substrate's own lines held where they are on the clean face, as spectra are aligned in practice. A measured spectrum counts from the sample's Fermi level, and so lies several eV lower, so it's the distances between the lines here, the substrate's included, that compare with one. A shift is this line less the other, so that a positive one is a higher binding energy. Its initial-state part is the change in the depth of the shell's Kohn–Sham level without a hole, and its final-state part is the rest, which is negative where the hole is better screened. Satellites, multiplets and vibrations are left out.", "method": "Plane-wave PAW DFT in VASP 6.6.1, in r²SCAN, HSE06 and PBEsol, all on that one structure, with a cutoff of 450 eV, real-space projectors, Gaussian smearing of 0.05 eV, the Γ point, and the Coulomb kernel cut off across the vacuum. The PAW files are O, Zn, In_d, Ga_d, H, Si_GW, C and N_GW. Each energy is the difference of two self-consistent total energies, with and without the hole (ΔSCF). The hole is spherical and has no spin, and the rest of the core is frozen. The runs have no spin. The electron leaves the slab. Our own classical correction turns the thin slab, with a hole in every cell, into a thick solid with one hole. It treats the hole as a charge in a layered dielectric (after Komsa and Pasquarello, Phys. Rev. Lett. 110, 095505, 2013), whose permittivity is the slab's own answer to a field in r²SCAN. With a hole the bands' fillings are held, with few or no empty bands, so VASP's warnings of too few bands and of their order are expected. The energy is minimised until a step gains under 3 meV, or for at most 16 steps (twice, if those still gain over 30), in PBEsol from the ground state's orbitals, and then in each other functional from the last one's. That aims at the state which grows out of the ground state, though where the hole pulls an empty level down, electrons can drift into it. Charges are Bader's, from critic2, and count the hole's own. They're only a rough guide to a shift, since a hole makes its atom's basin swell, and the border between two atoms of one element moves easily. So a species' gain of Bader electrons overstates what the hole draws from the slab, most of all where its atom is bonded to the surface. A bond here is a distance within about 0.4 Å of the sum of two covalent radii. For H that is 0.3 Å, so a line's fragment may be named without an H that bridges to the surface.", "scale": "The calculation gives only differences, so each functional is made to match one measured line of each element, which no shift depends on: Si 2p3/2 at 107.1 eV in SiH4 gas (our estimate from the 107.3 eV that Ozaki et al., 2016 give for Si 2p, which we take for the doublet's centre); N 1s at 405.52 eV in NH3 gas (as given by Jana and Herbert, 2023); C 1s at 290.84 eV in CH4 gas (as given by Wang and Chong, 2025); Zn 2p3/2 at 1021.8 eV from the Fermi level in zinc (as given by the X-Ray Data Booklet), with HSE06 made to match r²SCAN on ZnMe2 gas instead; O 1s at 539.9 eV in H2O gas (as given by Ozaki et al., 2016); Ga 2p3/2 at 1116.4 eV from the Fermi level in gallium (as given by the X-Ray Data Booklet), with HSE06 made to match r²SCAN on GaMe3 gas instead; In 3d5/2 at 443.9 eV from the Fermi level in indium (as given by the X-Ray Data Booklet), with HSE06 made to match r²SCAN on InMe3 gas instead. ", "known_errors": "Our lab check was on OH, water and small molecules on oxides, half of them on TiO₂. r²SCAN missed 14 measured shifts between two lines of one element in one sample by 0.30 eV on average, or 11% of their mean size (HSE06 by 0.31 eV and PBEsol by 0.29 eV), and by 1.1 at most, and had the right sign in 14 of the 14 of 0.2 eV or more. It missed 4 distances between lines of unlike elements by 0.34 eV on average, or 0.16% (HSE06 by 0.26 eV and PBEsol by 0.53 eV), and by 0.5 at most. That met our own marks. It had no case like this one, with such a species on this sort of substrate, so these values' errors may be larger. The scale of Zn, Ga and In is set in a metallic crystal, and carries over to other materials less well. On such scales r²SCAN's binding energies of gases were off from measurements by -0.1 to +0.1 eV for Sn, -1.2 to -0.3 eV for Ti, -1.1 to -0.3 eV for Cr, +0.3 to +0.4 eV for Fe and +0.2 to +0.9 eV for Co (at most 0.3%), and no other element was tested. A distance between such a line and another element's has that error too, and shifts between like compounds should be surer. On the molecules by which we chose the PAW files, r²SCAN's shifts differed on average from those of all-electron PySCF, whose whole core relaxes, by 0.18 eV for Si (7%; 6 molecules; 0.11 eV in the final-state part alone), 0.04 eV for N (1%; 8 molecules; 0.02 eV in the final-state part alone), 0.05 eV for C (1%; 10 molecules; 0.03 eV in the final-state part alone), 0.14 eV for Zn (6%; 3 molecules; 0.29 eV in the final-state part alone), 0.03 eV for O (2%; 8 molecules; 0.05 eV in the final-state part alone), 0.04 eV for Ga (2%; 4 molecules; 0.29 eV in the final-state part alone) and 0.04 eV for In (2%; 3 molecules; 0.08 eV in the final-state part alone). In tests on a few insulators and semiconductors, a line moved by 0.03 eV on average and 0.16 at most with the holes twice as far apart, at the same coverage (21 holes, in PBEsol); by 0.03 eV on average and 0.10 at most with a thicker slab (9 holes, in PBEsol); by 0.01 eV on average and 0.08 at most with a finer k-mesh (15 holes, in PBEsol); by 0.03 eV on average and 0.13 at most with a cutoff of 600 eV and exact projectors (9 holes, in r²SCAN). Between our thin slabs of one compound, the distance of the substrate's own lines from each other varies by up to about 0.4 eV (0.7 in SrTiO₃). No shift of a surface species from a free molecule was checked against measurements, and such a one also has the error of the face's vacuum level. The lines are for this coverage, and include the field of the species in the other cells. In three PBEsol tests outside metals, a quarter of the coverage moved a line by 0.14 to 0.37 eV, or 14 to 27% of the species' change to the vacuum level. A line also depends on its structure: bonds 0.02 Å shorter moved one molecule's Hf 4f by 0.22 eV.", "substrate": {"about": "Its own lines are of a hole on one atom near the clean slab's middle, which is only 5 Å under its outermost atoms, moved by their initial-state shifts to the mean of that element's atoms there.", "binding_energy_eV": {"In 3d5/2": {"r²SCAN": 450.38, "HSE06": 450.5, "PBEsol": 450.19}, "Ga 2p3/2": {"r²SCAN": 1123.01, "HSE06": 1123.15, "PBEsol": 1122.76}, "Zn 2p3/2": {"r²SCAN": 1027.16, "HSE06": 1027.3, "PBEsol": 1027.0}, "O 1s": {"r²SCAN": 536.04, "HSE06": 536.05, "PBEsol": 536.09}}, "standard_deviation_of_those_atoms'_levels_in_r²SCAN_eV": {"In": 0.25, "Ga": 0.2, "Zn": 0.23, "O": 0.27}, "electronic_permittivity_in_the_slab's_middle_in_r²SCAN": 4.1, "change_of_the_vacuum_level_from_the_clean_face's_in_r²SCAN_eV": -1.31}, "lines": [{"line": "Si 2p3/2", "atom": "Si1", "which_is": "Si in C6H18N3Si, bonded to 3 N, and to O of the surface", "atoms_like_it_with_itself": 1, "bond_lengths_ang": {"N": [1.71, 1.71, 1.86], "surface O": [1.6]}, "height_over_the_clean_face's_outermost_heavy_atom_ang": 1.3, "binding_energy_eV": {"r²SCAN": 107.48, "HSE06": 107.57, "PBEsol": 107.3}, "shifts": [{"from": "free SiH(NMe2)3's Si bonded to H and 3 N", "eV": {"r²SCAN": 1.32, "HSE06": 1.37, "PBEsol": 1.22}, "initial-state_part_in_r²SCAN_eV": 2.23, "final-state_part_in_r²SCAN_eV": -0.91}], "in_r²SCAN": {"bader_charge_without_and_with_the_hole_e": [3.1, 3.09], "species'_gain_of_bader_electrons_with_the_hole": 0.27, "correction_for_the_hole's_images_already_included_eV": 3.14}}, {"line": "N 1s", "atom": "N2", "which_is": "N in C6H18N3Si, bonded to 2 C and Si, and to Zn of the surface", "atoms_like_it_with_itself": 1, "bond_lengths_ang": {"C": [1.48, 1.49], "Si": [1.86], "surface Zn": [2.1]}, "height_over_the_clean_face's_outermost_heavy_atom_ang": 0.5, "binding_energy_eV": {"r²SCAN": 405.26, "HSE06": 405.38, "PBEsol": 405.32}, "shifts": [{"from": "free SiH(NMe2)3's N bonded to 2 C and Si", "eV": {"r²SCAN": 1.52, "HSE06": 1.6, "PBEsol": 1.41}, "initial-state_part_in_r²SCAN_eV": 2.92, "final-state_part_in_r²SCAN_eV": -1.4}], "in_r²SCAN": {"bader_charge_without_and_with_the_hole_e": [-1.42, -1.28], "species'_gain_of_bader_electrons_with_the_hole": 0.2, "correction_for_the_hole's_images_already_included_eV": 3.04}}, {"line": "C 1s", "atom": "C3", "which_is": "C in C6H18N3Si, bonded to 3 H and N", "atoms_like_it_with_itself": 5, "bond_lengths_ang": {"H": [1.08, 1.1, 1.1], "N": [1.45]}, "height_over_the_clean_face's_outermost_heavy_atom_ang": 2.5, "binding_energy_eV": {"r²SCAN": 291.79, "HSE06": 291.86, "PBEsol": 291.71}, "shifts": [{"from": "free SiH(NMe2)3's C bonded to 3 H and N", "eV": {"r²SCAN": 0.66, "HSE06": 0.72, "PBEsol": 0.6}, "initial-state_part_in_r²SCAN_eV": 1.43, "final-state_part_in_r²SCAN_eV": -0.77}], "in_r²SCAN": {"bader_charge_without_and_with_the_hole_e": [0.4, -0.74], "species'_gain_of_bader_electrons_with_the_hole": 0.1, "range_of_the_like_atoms'_initial-state_shifts_from_this_one_eV": [-0.25, 0.27], "correction_for_the_hole's_images_already_included_eV": 3.28}}, {"line": "C 1s", "atom": "C4", "which_is": "C in C6H18N3Si, bonded to 3 H and N", "atoms_like_it_with_itself": 1, "bond_lengths_ang": {"H": [1.09, 1.09, 1.1], "N": [1.48]}, "height_over_the_clean_face's_outermost_heavy_atom_ang": 0.7, "binding_energy_eV": {"r²SCAN": 291.88, "HSE06": 291.98, "PBEsol": 291.72}, "shifts": [{"from": "free SiH(NMe2)3's C bonded to 3 H and N", "eV": {"r²SCAN": 0.75, "HSE06": 0.84, "PBEsol": 0.61}, "initial-state_part_in_r²SCAN_eV": 2.11, "final-state_part_in_r²SCAN_eV": -1.36}], "in_r²SCAN": {"bader_charge_without_and_with_the_hole_e": [0.27, -0.79], "species'_gain_of_bader_electrons_with_the_hole": 0.13, "correction_for_the_hole's_images_already_included_eV": 3.02}}, {"line": "N 1s", "atom": "N5", "which_is": "N in C6H18N3Si, bonded to 2 C and Si", "atoms_like_it_with_itself": 2, "bond_lengths_ang": {"C": [1.45, 1.45], "Si": [1.71]}, "height_over_the_clean_face's_outermost_heavy_atom_ang": 2.7, "binding_energy_eV": {"r²SCAN": 404.35, "HSE06": 404.42, "PBEsol": 404.44}, "shifts": [{"from": "free SiH(NMe2)3's N bonded to 2 C and Si", "eV": {"r²SCAN": 0.6, "HSE06": 0.63, "PBEsol": 0.53}, "initial-state_part_in_r²SCAN_eV": 1.43, "final-state_part_in_r²SCAN_eV": -0.83}], "in_r²SCAN": {"bader_charge_without_and_with_the_hole_e": [-1.56, -1.33], "species'_gain_of_bader_electrons_with_the_hole": 0.13, "range_of_the_like_atoms'_initial-state_shifts_from_this_one_eV": [0.0, 0.12], "correction_for_the_hole's_images_already_included_eV": 3.31}}, {"line": "Zn 2p3/2", "atom": "Zn6", "which_is": "surface Zn bonded to 3 O, and to N of the species", "atoms_like_it_with_itself": 1, "bond_lengths_ang": {"O": [1.92, 1.96, 2.06], "species N": [2.1]}, "height_over_the_clean_face's_outermost_heavy_atom_ang": -1.6, "binding_energy_eV": {"r²SCAN": 1027.24, "HSE06": 1027.39, "PBEsol": 1027.08}, "shifts": [{"from": "the substrate's own line", "eV": {"r²SCAN": 0.09, "HSE06": 0.09, "PBEsol": 0.09}, "initial-state_part_in_r²SCAN_eV": 0.06, "final-state_part_in_r²SCAN_eV": 0.03}], "in_r²SCAN": {"bader_charge_without_and_with_the_hole_e": [1.28, 1.85], "correction_for_the_hole's_images_already_included_eV": 2.82}}, {"line": "O 1s", "atom": "O7", "which_is": "surface O bonded to Ga, and to Si of the species", "atoms_like_it_with_itself": 1, "bond_lengths_ang": {"Ga": [1.81], "species Si": [1.6]}, "height_over_the_clean_face's_outermost_heavy_atom_ang": 0.3, "binding_energy_eV": {"r²SCAN": 536.91, "HSE06": 536.9, "PBEsol": 536.94}, "shifts": [{"from": "the substrate's own line", "eV": {"r²SCAN": 0.87, "HSE06": 0.85, "PBEsol": 0.85}, "initial-state_part_in_r²SCAN_eV": -0.1, "final-state_part_in_r²SCAN_eV": 0.97}], "in_r²SCAN": {"bader_charge_without_and_with_the_hole_e": [-1.5, -0.85], "correction_for_the_hole's_images_already_included_eV": 3.02}}, {"line": "Ga 2p3/2", "atom": "Ga8", "which_is": "surface Ga bonded to H and 3 O", "atoms_like_it_with_itself": 1, "bond_lengths_ang": {"H": [1.53], "O": [1.83, 1.87, 1.91]}, "height_over_the_clean_face's_outermost_heavy_atom_ang": -1.9, "binding_energy_eV": {"r²SCAN": 1122.87, "HSE06": 1122.93, "PBEsol": 1122.64}, "shifts": [{"from": "the substrate's own line", "eV": {"r²SCAN": -0.14, "HSE06": -0.22, "PBEsol": -0.12}, "initial-state_part_in_r²SCAN_eV": -0.18, "final-state_part_in_r²SCAN_eV": 0.04}], "in_r²SCAN": {"bader_charge_without_and_with_the_hole_e": [1.59, 1.97], "correction_for_the_hole's_images_already_included_eV": 2.76}}], "agreement_of_the_functionals": {"shifts_whose_sign_they_agree_on": 7, "shifts_whose_sign_they_disagree_on": 0, "other_shifts_within_0.1_eV_of_zero_in_one_or_more": 1, "their_mean_span": "0.11 eV, or 15% of the shifts' mean size"}, "clean_face's_top_atoms'_binding_energies_in_r²SCAN_eV": ["Ga bonded to 4 O, 2.5 Å deep: 1122.68", "Ga bonded to 4 O, 1.2 Å deep: 1123.17", "Zn bonded to 3 O, 3.0 Å deep: 1027.48", "Zn bonded to 3 O, 1.9 Å deep: 1028.13", "O bonded to Ga and In, 0.0 Å deep: 535.19", "O bonded to 2 Ga and Zn, 3.1 Å deep: 536.43", "O bonded to Zn and 2 Ga, 0.9 Å deep: 537.14", "O bonded to Ga, Zn and In, 2.0 Å deep: 536.06", "O bonded to Ga, Zn and In, 2.1 Å deep: 536.50", "O bonded to 3 Ga, 2.8 Å deep: 535.98", "O bonded to 3 Ga, 1.5 Å deep: 537.15", "O bonded to 2 Ga, 0.4 Å deep: 535.70"], "structure": {"about": "In Å, with z along the outward normal. The atoms with lines are numbered, and the rest of the species and the slab's nearest atoms follow.", "cell_ang": [[10.829, 0.0, 0.0], [0.318, 10.751, 0.0], [0.0, 0.0, 27.0]], "atoms": ["Si1 0.00 0.00 0.00", "N2 0.95 1.34 -0.86", "C3 -1.93 1.78 1.18", "C4 2.40 1.04 -0.68", "N5 0.93 -0.52 1.34", "Zn6 0.74 1.78 -2.90", "O7 -0.17 -1.24 -0.99", "Ga8 -1.95 0.15 -3.20", "C 0.75 2.72 -0.31", "H 0.92 2.74 0.77", "H -0.27 3.05 -0.53", "H 1.45 3.41 -0.78", "H 2.61 0.00 -0.95", "H 2.70 1.17 0.36", "H 3.00 1.71 -1.30", "C 1.95 -1.54 1.27", "C 0.90 0.15 2.62", "H 1.92 -2.05 0.30", "H 1.80 -2.30 2.05", "H 2.97 -1.13 1.40", "H 0.77 -0.58 3.44", "H 0.07 0.85 2.67", "H 1.83 0.71 2.83", "N -1.53 0.58 0.48", "C -2.58 -0.43 0.61", "H -1.12 2.49 1.31", "H -2.31 1.54 2.19", "H -2.75 2.29 0.65", "H -3.53 -0.05 0.21", "H -2.33 -1.34 0.06", "H -2.74 -0.70 1.67", "H -2.82 0.11 -1.95", "Ga 0.18 -2.16 -2.51", "O -1.02 1.66 -3.66", "O -2.87 -0.36 -4.75", "O -0.70 -1.20 -3.73", "O 1.11 3.66 -3.30", "O 2.11 0.56 -3.84", "Zn 3.20 -0.96 -3.06", "Zn 4.14 1.43 -3.68", "O 2.05 -2.22 -2.47", "O 2.79 -5.17 -1.32", "Ga -1.50 -1.42 -5.52", "O 3.94 3.25 -3.61", "Zn -4.70 -0.45 -4.43", "O 4.86 -0.21 -3.02", "Ga 1.63 0.34 -5.62", "O 0.62 6.70 -2.76", "In 2.40 3.80 -5.01", "In -1.79 2.99 -5.07", "O 1.73 2.10 -6.17", "Ga 0.05 5.14 -3.62", "Ga 2.22 -4.05 -2.59"]}, "run_times": ["the ground state of a slab in VASP, in PBEsol and then r²SCAN and then HSE06, with its answer to a field (122 atoms): 1,982 s on 16 vCPUs (AMD EPYC).", "a core hole of a slab in VASP, in PBEsol and then r²SCAN and then HSE06, 8 runs (122 atoms): 931 to 1,308 s each on 16 vCPUs (AMD EPYC)."]}